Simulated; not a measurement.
{"fragment": "SiHCl2", "formula": "SiHCl2", "covered_by": "O*, 18 in the cell, or 14.5 a nm²", "face": "tetragonal WSi₂(112)", "about": "Part of a network of reactions for the thermal atomic layer deposition of WSi2 on itself. The slab was cut from the crystal at rev-vdW-DF2's lattice (a = 3.226, c = 7.858 Å), and is 8.4 Å thick, with its lowest 57% of atoms held and Si outermost. In rev-vdW-DF2 it had the lowest surface energy of 19 endings of 9 low-index faces that aren't polar, each in its smallest cell, at chemical potentials midway between those of the film's equilibria with its two neighbouring solids. In rev-vdW-DF2's tests of this slab with Cl, CO and an adatom, a finer k-mesh than the energies' moved an energy of adsorption by up to 0.005 eV (0.3%), a wider cell (where the site was the same) by 0.04 eV (2.4%), and more held layers by 0.09 eV (5.5%), where the percentages are of those energies' mean size. Its outer atoms shift off their symmetric places, in patterns that lie within 0.02 eV a cell of one another. The film is taken to be this form of the crystal, though it may grow in another, or be amorphous.", "method": "Plane-wave PAW DFT in our DFT code. rev-vdW-DF2 made the structures and vibrations, from starts that learned potentials proposed, and r²SCAN+rVV10, optB88-vdW and RPBE are single points on those structures. optB88-vdW is close kin to rev-vdW-DF2, so their agreement shows little. RPBE has no dispersion, so it binds large fragments too weakly, to the slab and to each other. A star marks what is adsorbed. Energies are electronic, with no zero-point energy unless they say so. PET-MAD ran with D3 dispersion. The slab is W24Si60, with its lowest 48 atoms held, in a cell of 1.24 nm² by 25 Å, with a dipole correction. Its k-mesh is 2×2 shifted for structures and 3×3 for energies, which are extrapolated from a Gaussian smearing of 0.2 eV. Each energy had a search for lower electronic states. rev-vdW-DF2's also tested for a magnet, and the other methods have spin only where it found one. In a bond or a structure the slab's atoms are marked (s) and the layer's (l), and z is from the slab's highest atom under the layer alone. Atoms count as bonded within 1.22 times the sum of their covalent radii plus 0.1 Å, and hollows of different stacking aren't told apart. Wavenumbers are with the slab held still, so by the reduced mass the stretch of a bond to one of its atoms is too low, by up to about half where that atom is much the lighter. The layer is held still too, so the stretch of a heavy atom's bond to one of its light atoms can be several times too low. The layer's copies are spectators, and whatever the equation names is added to them. Every structure has that same count, which stay whole on the slab but are arranged anew, and its energy is taken against the layer alone, as its own search arranged it, which needn't be the lowest way. What is added can squeeze the spectators into the rest of a small cell, which can cost more than on a wide face at this coverage. Only a metal atom that is added, bare or in a complex, may bond to spectators, and not if one of its ligands is their like. Any other bond to one counts as another species, and so as another step. Whether such a layer would form, or last at a process's temperature, isn't tested here.", "the_layer_alone_in_rev-vdW-DF2": {"copies_by_their_bonds": {"O to 2 Si": 12, "O to 1 Si and 1 W": 3, "O to 2 Si and 1 W": 3}, "copies_under_a_slab_atom": 3, "it_rebuilds_the_face": "It moves atoms of the slab by up to about 1.5 Å."}, "known_errors": ["Against 9 binding energies of H, O and small molecules on Ru, Rh and Ir, derived from measurements, the mean absolute error was 0.33 eV (29% of the mean size) in rev-vdW-DF2, 0.49 (43%) in r²SCAN+rVV10, 0.33 (29%) in optB88-vdW and 0.29 (25%) in RPBE. In rev-vdW-DF2, all of them were too strong. RPBE's error is mostly that of NH₃ and two alkanes, which it binds too weakly or not at all. In rev-vdW-DF2, 7 differences between them of over 0.2 eV (0.61 on average) were 25% off, and 100% had the right sign. So rev-vdW-DF2 missed our pass mark (0.2 eV and 25%, with differences under 50% off and 85% right in sign). Trends between faces are barely tested. No measured case had a halogen, a precursor or a large ligand, or was on Mo or a compound.", "That check is of clean faces. Among spectators only two values were checked, water's binding among O on Ru and CO's barrier to burning among O on Rh (with 0.44 of a layer, against the measured 0.5), and the mean absolute error was 0.18 eV (20% of the mean size) in rev-vdW-DF2, 0.33 (37%) in r²SCAN+rVV10, 0.18 (21%) in optB88-vdW and 0.27 (30%) in RPBE. These are too few for a pass.", "A lower arrangement may exist. A fragment that is no step's reactant has seldom had such a start.", "Of 161 random states and tops on covered faces, a search twice as long from another seed found one lower by over 0.1 eV for 29 (18%), by 1.12 eV at most, and only a higher one for 25. It found one for 1 of the 2 that had none.", "In 14 random cases with no spin in the narrower cells, VASP's r²SCAN+rVV10 gave the saddles' heights over their two ends within 0.008 eV of this program's on average (1.0% of their mean size), and 0.04 eV at worst."], "search": "The learned potential PET-MAD relaxed 124 starts, and then 96 changes to the lowest. Some were set aside, as it bonded to a spectator (46 starts); one of the slab's atoms left its site (13 starts); it broke up (6 starts); two spectators came within bonding distance (5 starts). Another learned potential relaxed the lowest again. DFT relaxed 3 of the proposed structures.", "reaction": "2 HCl(g) + SiH4(g) → SiHCl2* + 2.5 H2(g)", "its_energy_eV": {"covered": {"r²SCAN+rVV10": -0.96, "optB88-vdW": -1.1, "RPBE": 0.22, "signs": "differ, but only by RPBE's"}, "clean": {"rev-vdW-DF2": -2.65, "r²SCAN+rVV10": -2.79, "optB88-vdW": -2.75, "RPBE": -1.94}}, "rise_from_the_clean_face_eV": {"r²SCAN+rVV10": 1.83, "optB88-vdW": 1.65, "RPBE": 2.17, "signs": "agree"}, "in_rev-vdW-DF2": {"bonded": "Si to 1 Si; Cl to 1 Si", "bonded_on_the_clean_face": "Si to 1 Si", "bonds_to_the_slab_Å": {"Si2–Si(s)": [2.43], "Cl4–Si(s)": [2.51]}, "own_bonds_Å": {"Cl1–Si2": 2.05, "Si2–H3": 1.49, "Si2–Cl4": 2.2}, "bader_charge_e": -0.17, "bader_charges_e": {"Cl1": -0.71, "Si2": 1.82, "H3": -0.6, "Cl4": -0.68}, "work_function_eV": {"the_layer_alone": 6.02, "with_it": 5.95}, "wavenumbers_cm-1": "45 61 105 124 160 195 265 392 543 703 733 2158", "to_the_nearest_spectators_Å": ["Cl4–O(l) 2.88", "Si2–O(l) 3.08", "Si2–O(l) 3.12"], "structure_Å": "Cl1 0.00 0.00 3.61; Si2 0.13 -1.47 2.20; H3 -0.46 -2.72 2.76; Cl4 2.25 -2.06 2.26; Si(s) -0.97 -0.89 0.11; Si(s) 3.34 -1.05 0.23; O(l) 2.53 0.31 0.64; O(l) -2.52 -0.74 0.81; O(l) -1.32 -2.51 -0.37"}, "doubts": ["Some of these results are doubtful; see the notes after them."], "notes_on_the_results": {"doubts": ["SiHCl2*, with the layer, moves an atom of the slab by about 1.83 Å, so it doesn't simply lie on the face as that was cut.", "In rev-vdW-DF2 2 of 3 starts of SiHCl2* didn't stay as they were. The lowest of those became SiHCl* + Cl*, 0.85 eV below the given state, which may be short-lived.", "In rev-vdW-DF2 1 of 5 starts of SiHCl2* on the clean face didn't stay as they were. The lowest of those became SiCl2* + H*, 0.32 eV below the given state, which may be short-lived."]}, "run_times": ["a search for a fragment's layers with the learned potential PET-MAD (113 atoms): 4,256 s on 16 vCPUs (AMD EPYC).", "anneals by molecular dynamics, and relaxations with a learned potential, and not DFT (102 atoms): 132 s on one shared H100.", "relaxations with a learned potential, and not DFT, 2 runs (102 to 106 atoms): 2 to 3 s each on one shared H100.", "rev-vdW-DF2 relaxation of a slab in our DFT code, 7 runs (102 to 106 atoms): 79 to 444 s each on 16 vCPUs (AMD EPYC, Intel Xeon).", "rev-vdW-DF2 single point on a slab in our DFT code, with a search for lower electronic states, 3 runs (102 to 106 atoms): 31 to 384 s each on 16 vCPUs (AMD EPYC, Intel Xeon).", "a search for a fragment's poses with the learned potential PET-MAD (88 atoms): 432 s on 16 vCPUs (AMD EPYC).", "a search for a fragment's poses among spectators with the learned potential PET-MAD (106 atoms): 1,219 s on 16 vCPUs (AMD EPYC).", "r²SCAN+rVV10 single point on a slab in our DFT code, with a search for lower electronic states, 2 runs (102 to 106 atoms): 104 to 143 s each on 16 vCPUs (AMD EPYC).", "optB88-vdW single point on a slab in our DFT code, with a search for lower electronic states, 2 runs (102 to 106 atoms): 55 to 57 s each on 16 vCPUs (AMD EPYC).", "RPBE single point on a slab in our DFT code, with a search for lower electronic states, 2 runs (102 to 106 atoms): 33 to 41 s each on 16 vCPUs (AMD EPYC, Intel Xeon).", "rev-vdW-DF2 force constants of an adsorbate by finite differences in our DFT code (106 atoms): 428 s on 16 vCPUs (Intel Xeon)."]}